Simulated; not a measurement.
{"formula": "YbClF", "space_group": "P4/nmm", "property": "dielectric response", "method": {"name": "r²SCAN perturbation theory, at 0 K", "program": "dft", "known_error": "In our tests against measurements, in r²SCAN, electronic permittivities under 5, in transition metals' compounds, were typically 10% off (4 crystals), and static ones under 20 were 4% off (85, mostly measured at room temperature)."}, "notes": ["In our tests on crystals that have gaps under 1.5 eV and no Pb or Bi, the electronic permittivity was up to 40% off.", "The indices and the reflectance, at normal incidence, hold well below the gap and above the vibrations, and the polarisability is by Clausius and Mossotti's relation. A single permittivity is a mean over directions, and the single index and the reflectance follow from the mean electronic permittivity. The principal indices are listed lowest first, and the birefringence is their spread.", "Tensors have x along a and y in the plane of a and b, and a Born tensor is that of the atom at its site's listed position, with a row for each direction of the field.", "The listed frequencies are harmonic, at Γ and transverse, with each degenerate set given once. Stability away from Γ wasn't calculated.", "The values leave out spin–orbit coupling.", "The remaining notes are on the crystal's structure and ground state.", "r²SCAN binds trivalent Yb too weakly, by about 0.6 eV for each Yb atom beyond its usual error, and divalent YbCl₂ by 0.4, in our tests against measurement.", "r²SCAN puts ytterbium's filled 4f states too high, so the real gap may be much wider than r²SCAN's.", "With spin–orbit coupling a gap in r²SCAN is usually too narrow, so it needn't be nearer the real one than the gap without."], "caution": "Some of these results are doubtful; see the notes after them.", "values": {"static_permittivity": 9.48, "electronic_permittivity": 3.84, "ionic_permittivity": 5.64, "refractive_index": 1.96, "principal_refractive_indices": [1.869, 2.005, 2.005], "birefringence": 0.137, "reflectance_below_the_gap": 0.105, "electronic_polarisability_Å3_per_formula_unit": 5.98, "static_permittivity_tensor": [[9.44, 0, 0], [0, 9.44, 0], [0, 0, 9.57]], "electronic_permittivity_tensor": [[4.02, 0, 0], [0, 4.02, 0], [0, 0, 3.49]], "born_charges_e": [{"site": "Yb", "mean": 2.52, "tensor": [[2.5, 0, 0], [0, 2.5, 0], [0, 0, 2.57]]}, {"site": "Cl", "mean": -1.14, "tensor": [[-1.22, 0, 0], [0, -1.22, 0], [0, 0, -0.99]]}, {"site": "F", "mean": -1.38, "tensor": [[-1.28, 0, 0], [0, -1.28, 0], [0, 0, -1.58]]}], "infrared_active_frequencies_cm-1": [135, 136, 226, 334], "permittivity_that_each_adds": [2.43, 1.75, 1.18, 0.27], "other_optical_frequencies_cm-1": [78, 122, 188, 212, 262, 330], "highest_polar_longitudinal_frequency_cm-1": 381}, "structure": {"origin_choice": 2, "cell": {"a": 3.883, "c": 6.83}, "sites": [["Yb", "2c", 0.25, 0.25, 0.2045], ["Cl", "2c", 0.25, 0.25, 0.6445], ["F", "2a", 0.75, 0.25, 0]], "relaxed_in": "r²SCAN", "starting_structure": "a calculated one from the Materials Project"}, "ground_state": {"method": "r²SCAN", "program": "dft", "energy_above_hull_meV_per_atom": 0, "magnetic_order": "none"}, "notes_on_the_results": {"notes": ["The least direct gap is only 0.98 eV in r²SCAN, whose gaps are usually too narrow, so the electronic permittivity and the figures that grow with it may be too large. In our tests r²SCAN's ε∞ was 7% above measurement in GaAs, but 29% in Cu₂O, whose band edge has d states.", "Of the 5.64 that the ions add to the mean permittivity, 2.43 comes from the vibration at 135 cm⁻¹ (kinetic energy 83% Cl and 17% Yb), 1.75 from that at 136 cm⁻¹ (73% Cl and 22% Yb) and 1.18 from that at 226 cm⁻¹ (92% F). The polar vibrations' mean frequency, weighted by what each adds and taken over inverse squares, is 149 cm⁻¹.", "The lowest optical vibration's kinetic energy is 97% Yb, and the highest one's 86% F and 12% Cl.", "The structure's symmetry forbids piezoelectricity."]}, "run_times": {"this_property": ["r²SCAN DFPT Γ-point phonons, permittivity and Born charges with their ground state (6 atoms, 192 k-points, 384-point k-mesh for the field's response in a reduced basis, 864-point k-mesh for the sum of the electric susceptibility): 99 s on 16 vCPUs (AMD EPYC)."]}}